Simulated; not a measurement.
{"material": "amorphous SiO₂/largely crystalline HfO₂ with an oxide layer of 50% B and 50% Y", "family": "dipole layers between amorphous silica and largely crystalline hafnia", "design": {"dopant": "B", "codopant": "Y", "share": 50}, "added_cations_1e14_per_cm2": {"B": 3.63, "Y": 3.63}, "method": "Learned potentials made this structure. NEP89 quenched the two films, and PET-MAD relaxed them, and then, with every mass set to 25 u, melted the middle of the stack at 5000 K, held it at 3200 K for 4.5 ps, cooled it to 1400 K in 9 ps and then to 100 K, and relaxed it. r²SCAN at 500 eV (PAW, Γ point, dipole correction) then relaxed it for up to 12 steps, towards 0.12 eV/Å. Atoms tagged 0 stayed where the potentials put them, and those tagged 2 moved as one body. The undoped stacks' and crystalline oxides' values were calculated beforehand in the DFT code, with the same PAW files. A threshold shift is the vacuum step of a blank, which is the same stack with a layer of HfO₂, less this stack's.", "check_against_measurements": "This method missed its check: for six elements, differences between mean shifts were 0.32 V off, where 0.25 was allowed and predicting no change gives 0.44. That supports a large change's direction, and not its size. The other quantities are unchecked. No measured shift was compared for B. Measured with Y alone, in other stacks: −0.14 V for 0.1 nm of its oxide, and −0.22 V for 0.7 nm (Zheng et al., IEEE Transactions on Electron Devices, 2022).", "limits": "There is no silicon channel, gate metal or fixed charge, and the layer was put at the interface by hand. The potentials have no explicit long-range electrostatics. PET-MAD's energies favour large dipoles more than r²SCAN's do, so it probably exaggerates differences between layers. The slab's free faces can set its gap. The melt's height is fixed by an assumed volume for each oxide, which the added thickness mostly repeats.", "note": "This is one small glass. Its step scatters from glass to glass by 0.6 to 1.2 V, depending on the layer, so only the mean of many is a prediction. A state's shares are as the DFT code divides it among the atoms, and another division would give other shares.", "zero_of_the_shifts": "The blank only adds HfO₂ to HfO₂, which should shift nothing, yet its vacuum step lies 0.26 ± 0.05 V from that of the stack with no layer, for an unknown cause. So the zero of these shifts is unsure by about that much, and those from the blank were mostly more negative than the measured ones. This layer's mean shift is negative from the blank and positive from the stack with no layer, so the calculation doesn't show which way it moves a threshold.", "threshold_shift_of_all_cells_V": {"mean": -0.194, "standard_error": 0.08, "cells": 128, "mean_from_the_stack_with_no_layer": 0.071}, "r2SCAN": {"vacuum_step_hafnia_less_silica_eV": -1.352, "slab_gap_eV": 4.213, "highest_filled_state_shares": {"O": 0.96, "Si": 0.0, "Hf": 0.04, "B": 0.0, "Y": 0.0}, "lowest_empty_state_shares": {"O": 0.43, "Si": 0.0, "Hf": 0.46, "B": 0.01, "Y": 0.09}, "threshold_shift_V": 0.468, "largest_force_left_eV_per_angstrom": 0.326, "dopants": {"B": {"effective_coordination_number": 2.97, "oxygen_bond_angstrom": 1.378, "share_of_its_oxygens_on_Si": 0.33, "share_of_its_oxygens_on_Hf": 0.5}, "Y": {"effective_coordination_number": 5.07, "oxygen_bond_angstrom": 2.247, "share_of_its_oxygens_on_Si": 0.05, "share_of_its_oxygens_on_Hf": 0.85}}, "Si_O_Si_bridges": 44, "oxygens_on_one_Si": 8, "O_O_bonds": 0}, "structure_from_the_learned_potentials": {"cell_angstrom": [10.5, 10.5, 29.0], "elements": "O Si O O O O Si O O O Si O O Si O O Si Si Si O O Si O O O Si Si O Si O O O Si O O Si Si O O Si O Si O Si O O O O Si Si O O Si O O Si O O Si O O O O O O O Si O O O Si O O O Hf O O O O O Hf O O Hf O O Hf O O O Hf O O O Hf O O O Hf O Hf O O O O O O O O O O O Hf O O Hf Hf Hf O O Hf O O Hf Hf Hf Hf Hf Hf Hf O O O Hf Hf Hf O O O O O O Hf O O O B O B O O O Y Y O O Y O B B Y O O O", "tags": "01001000101100110111010010110011010010011000100000010010000101110110111111221222111211221221211221211122211212222211212222212122211111112111121211111111111111111111", "positions_angstrom": [[7.891, 5.193, 6.366], [9.366, 1.704, 10.429], [6.822, 0.282, 8.095], [1.609, 0.13, 8.046], [1.738, 2.073, 10.258], [0.536, 1.276, 5.924], [8.693, 3.921, 7.03], [8.406, 7.182, 8.067], [3.256, 7.979, 12.667], [0.491, 7.145, 7.959], [8.951, 4.656, 10.133], [7.84, 1.708, 9.904], [2.058, 3.404, 5.416], [9.74, 7.282, 9.006], [9.81, 6.062, 10.118], [6.932, 8.731, 9.934], [4.563, 2.6, 8.304], [3.504, 8.355, 14.239], [2.075, 7.461, 11.668], [7.474, 5.051, 10.612], [5.439, 8.671, 7.799], [9.886, 9.221, 11.269], [3.94, 5.146, 5.277], [1.858, 6.798, 5.686], [2.518, 4.803, 9.525], [4.308, 0.776, 5.976], [6.031, 5.631, 11.058], [0.807, 8.544, 11.787], [6.03, 9.64, 8.949], [7.02, 7.79, 5.893], [6.145, 9.789, 12.209], [2.643, 9.673, 14.573], [7.302, 1.797, 8.362], [9.817, 8.73, 9.716], [4.41, 7.724, 5.531], [0.564, 7.515, 6.363], [6.972, 8.538, 11.554], [9.622, 7.086, 5.735], [4.414, 2.258, 5.227], [2.699, 3.416, 10.356], [8.552, 8.614, 12.007], [1.221, 1.483, 8.848], [6.127, 2.892, 8.402], [3.434, 6.524, 6.013], [1.669, 5.968, 12.179], [3.928, 3.719, 7.35], [5.436, 10.142, 5.618], [4.317, 1.161, 7.567], [8.194, 6.815, 6.486], [3.628, 3.622, 5.761], [8.135, 2.38, 7.078], [1.477, 1.646, 18.132], [0.884, 2.815, 6.345], [3.536, 6.479, 7.623], [10.132, 1.384, 9.044], [1.424, 10.497, 6.424], [8.848, 4.271, 8.59], [2.868, 0.084, 5.688], [5.616, 8.594, 6.182], [9.571, 3.306, 10.909], [0.703, 9.109, 6.105], [5.451, 4.409, 11.948], [2.651, 3.745, 11.922], [5.111, 0.045, 9.992], [10.112, 3.799, 6.256], [4.058, 2.742, 9.813], [3.426, 6.146, 9.242], [1.507, 2.741, 7.861], [1.909, 4.406, 13.979], [9.768, 0.392, 11.369], [5.19, 0.492, 11.585], [2.693, 7.326, 10.144], [4.841, 6.806, 18.112], [6.876, 5.835, 20.2], [10.083, 0.609, 22.244], [8.336, 9.993, 21.957], [10.056, 5.967, 20.146], [6.584, 9.671, 23.768], [8.334, 7.269, 21.765], [8.331, 2.019, 21.757], [6.859, 9.944, 18.659], [9.388, 9.116, 15.06], [10.421, 0.75, 20.073], [4.832, 8.523, 23.346], [9.095, 1.618, 16.357], [10.457, 8.385, 19.386], [1.332, 8.525, 23.349], [1.332, 4.746, 21.959], [9.543, 3.331, 19.101], [4.832, 9.994, 21.954], [8.332, 3.27, 23.343], [6.664, 8.382, 19.98], [8.333, 4.744, 21.957], [10.062, 5.713, 15.945], [7.538, 4.151, 19.471], [3.084, 1.978, 23.713], [3.087, 7.229, 23.722], [8.232, 5.444, 18.156], [6.583, 5.858, 22.248], [0.885, 9.85, 17.174], [2.719, 0.977, 13.853], [5.792, 1.987, 11.98], [4.83, 4.746, 21.958], [6.579, 7.23, 23.716], [6.582, 1.978, 23.711], [4.261, 4.892, 16.335], [1.995, 5.858, 17.998], [4.829, 7.27, 21.762], [2.614, 8.534, 19.461], [4.83, 2.02, 21.757], [10.079, 1.977, 23.716], [1.332, 9.995, 21.956], [3.082, 0.609, 22.242], [1.329, 7.272, 21.767], [2.615, 3.57, 19.68], [0.817, 2.585, 19.811], [8.334, 8.522, 23.348], [3.727, 4.828, 18.568], [3.081, 9.671, 23.769], [1.329, 2.022, 21.759], [4.831, 3.27, 23.343], [10.084, 9.669, 23.772], [10.08, 7.227, 23.725], [1.328, 6.907, 19.612], [10.082, 5.86, 22.251], [5.032, 6.833, 16.072], [1.331, 3.273, 23.345], [6.584, 0.607, 22.241], [3.081, 5.861, 22.25], [10.374, 0.106, 15.689], [5.612, 3.739, 18.967], [6.607, 0.882, 20.001], [7.151, 2.928, 16.577], [5.164, 3.147, 15.773], [4.611, 7.984, 19.706], [8.406, 7.207, 19.551], [6.582, 4.419, 23.771], [4.922, 9.739, 18.595], [7.013, 0.591, 16.991], [2.824, 0.646, 20.145], [3.308, 6.145, 20.154], [10.082, 4.418, 23.773], [1.255, 10.047, 19.088], [3.08, 4.419, 23.773], [4.938, 5.92, 9.866], [3.968, 1.794, 15.079], [7.732, 1.658, 16.619], [5.024, 8.422, 14.803], [5.703, 3.219, 12.609], [6.796, 6.351, 15.616], [3.559, 2.71, 17.484], [1.34, 3.476, 16.734], [9.502, 3.886, 16.908], [8.627, 7.36, 16.002], [6.339, 7.052, 11.839], [8.13, 8.383, 17.911], [1.708, 5.497, 15.756], [0.829, 1.168, 14.344], [2.158, 2.596, 17.373], [2.068, 4.738, 12.711], [4.553, 1.685, 19.447], [3.696, 0.521, 12.194], [5.845, 3.341, 13.972], [3.043, 7.092, 15.19]]}, "structure_after_r2SCAN": {"cell_angstrom": [10.5, 10.5, 29.0], "elements": "O Si O O O O Si O O O Si O O Si O O Si Si Si O O Si O O O Si Si O Si O O O Si O O Si Si O O Si O Si O Si O O O O Si Si O O Si O O Si O O Si O O O O O O O Si O O O Si O O O Hf O O O O O Hf O O Hf O O Hf O O O Hf O O O Hf O O O Hf O Hf O O O O O O O O O O O Hf O O Hf Hf Hf O O Hf O O Hf Hf Hf Hf Hf Hf Hf O O O Hf Hf Hf O O O O O O Hf O O O B O B O O O Y Y O O Y O B B Y O O O", "tags": "01001000101100110111010010110011010010011000100000010010000101110110111111221222111211221221211221211122211212222211212222212122211111112111121211111111111111111111", "positions_angstrom": [[7.891, 5.193, 6.366], [9.35, 1.727, 10.426], [6.822, 0.282, 8.095], [1.609, 0.13, 8.046], [1.735, 2.085, 10.261], [0.536, 1.276, 5.924], [8.693, 3.921, 7.03], [8.406, 7.182, 8.067], [3.224, 7.934, 12.521], [0.491, 7.145, 7.959], [8.908, 4.666, 10.131], [7.828, 1.723, 9.905], [2.058, 3.404, 5.416], [9.74, 7.282, 9.006], [9.765, 6.077, 10.13], [6.895, 8.703, 9.934], [4.563, 2.6, 8.304], [3.343, 8.192, 14.125], [1.989, 7.454, 11.577], [7.416, 5.029, 10.591], [5.439, 8.671, 7.799], [9.825, 9.234, 11.236], [3.94, 5.146, 5.277], [1.858, 6.798, 5.686], [2.454, 4.788, 9.445], [4.308, 0.776, 5.976], [5.983, 5.576, 11.113], [0.755, 8.569, 11.75], [6.03, 9.64, 8.949], [7.02, 7.79, 5.893], [6.052, 9.737, 12.216], [2.485, 9.486, 14.496], [7.302, 1.797, 8.362], [9.78, 8.745, 9.687], [4.41, 7.724, 5.531], [0.564, 7.515, 6.363], [6.912, 8.514, 11.55], [9.622, 7.086, 5.735], [4.414, 2.258, 5.227], [2.688, 3.438, 10.321], [8.498, 8.618, 11.971], [1.221, 1.483, 8.848], [6.127, 2.892, 8.402], [3.434, 6.524, 6.013], [1.502, 6.006, 12.132], [3.928, 3.719, 7.35], [5.436, 10.142, 5.618], [4.317, 1.161, 7.567], [8.194, 6.815, 6.486], [3.628, 3.622, 5.761], [8.135, 2.38, 7.078], [0.759, 1.441, 17.803], [0.884, 2.815, 6.345], [3.536, 6.479, 7.623], [10.131, 1.4, 9.051], [1.424, 10.497, 6.424], [8.848, 4.271, 8.59], [2.868, 0.084, 5.688], [5.616, 8.594, 6.182], [9.544, 3.325, 10.91], [0.703, 9.109, 6.105], [5.488, 4.378, 12.09], [2.67, 3.883, 11.854], [5.09, 0.032, 9.982], [10.112, 3.799, 6.256], [4.056, 2.766, 9.81], [3.381, 6.125, 9.224], [1.507, 2.741, 7.861], [1.29, 4.198, 13.669], [9.726, 0.398, 11.353], [5.076, 0.431, 11.591], [2.596, 7.311, 10.063], [4.245, 6.497, 17.906], [6.285, 5.514, 19.864], [9.439, 0.325, 21.964], [7.692, 9.709, 21.677], [9.431, 5.726, 19.88], [5.94, 9.387, 23.488], [7.69, 6.985, 21.484], [7.687, 1.735, 21.477], [6.156, 9.702, 18.35], [8.786, 9.006, 14.879], [9.776, 0.486, 19.784], [4.188, 8.239, 23.066], [8.504, 1.457, 16.184], [9.805, 8.133, 19.114], [0.688, 8.241, 23.069], [0.688, 4.462, 21.679], [8.927, 3.15, 18.796], [4.188, 9.71, 21.674], [7.688, 2.986, 23.063], [6.008, 8.146, 19.69], [7.689, 4.46, 21.677], [9.618, 5.619, 15.624], [6.92, 3.95, 18.856], [2.44, 1.694, 23.433], [2.443, 6.945, 23.442], [7.767, 5.406, 17.817], [5.939, 5.574, 21.968], [0.32, 9.54, 16.921], [2.355, 0.731, 13.688], [5.642, 1.931, 12.016], [4.186, 4.462, 21.678], [5.935, 6.946, 23.436], [5.938, 1.694, 23.431], [3.67, 4.621, 16.107], [1.353, 5.658, 17.696], [4.185, 6.986, 21.482], [1.973, 8.271, 19.237], [4.186, 1.735, 21.477], [9.435, 1.693, 23.436], [0.688, 9.71, 21.676], [2.438, 0.325, 21.962], [0.685, 6.988, 21.487], [1.928, 3.323, 19.401], [0.151, 2.324, 19.539], [7.69, 8.238, 23.068], [3.034, 4.576, 18.309], [2.437, 9.387, 23.489], [0.685, 1.738, 21.479], [4.187, 2.986, 23.063], [9.44, 9.385, 23.492], [9.436, 6.943, 23.445], [0.675, 6.652, 19.345], [9.438, 5.576, 21.971], [4.626, 6.488, 15.907], [0.687, 2.988, 23.065], [5.94, 0.323, 21.961], [2.437, 5.576, 21.97], [9.806, -0.049, 15.532], [4.907, 3.487, 18.506], [5.917, 0.575, 19.753], [6.822, 3.01, 16.739], [4.657, 2.883, 15.823], [3.967, 7.721, 19.45], [7.787, 6.997, 19.282], [5.938, 4.134, 23.491], [4.245, 9.443, 18.277], [6.256, 0.738, 16.881], [2.166, 0.405, 19.845], [2.65, 5.871, 19.882], [9.438, 4.134, 23.493], [0.63, 9.779, 18.834], [2.436, 4.134, 23.493], [4.849, 5.86, 9.951], [3.504, 1.65, 14.902], [7.21, 1.655, 16.597], [4.806, 8.19, 14.811], [5.543, 3.133, 12.708], [6.366, 5.957, 15.449], [2.908, 2.415, 17.244], [0.802, 3.307, 16.409], [9.075, 3.801, 16.594], [8.106, 7.175, 15.752], [6.316, 7.016, 11.861], [7.474, 8.223, 17.628], [1.258, 5.358, 15.425], [0.436, 0.813, 14.196], [1.521, 2.369, 17.089], [1.788, 4.707, 12.56], [3.909, 1.447, 19.204], [3.555, 0.402, 12.127], [5.526, 3.152, 14.086], [2.762, 6.849, 14.881]]}, "run_times": ["melt and quench of 2 cells with the learned potential PET-MAD, 64 runs (164 atoms): 2,114 to 5,485 s each on 4 vCPUs (AMD EPYC, Intel Xeon).", "r²SCAN relaxation, 128 runs (164 atoms): 118 to 1,173 s each on 16 vCPUs (AMD EPYC, Intel Xeon).", "HSE06 single point, 4 runs (164 atoms): 602 to 1,145 s each on 16 vCPUs (Intel Xeon)."]}